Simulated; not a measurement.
{"formula": "EuY2TaO7", "space_group": "Cmcm", "property": "refractive index and optical absorption", "method": {"name": "r²SCAN by independent particles, moved to HSE06's gap, without excitons, local fields, phonons or spin–orbit coupling", "program": "dft", "known_error": "We have no test on magnets, and in our tests on 54 other crystals with direct gaps over 1.2 eV, it missed the refractive index measured below the gap by 3% on average."}, "notes": ["Spin–orbit coupling, which is left out, splits a partly filled f shell, and may change the gap and this spectrum markedly.", "The onsets share the error of HSE06's gap. We have no test on trivalent europium, whose empty 4f level may set the gap, and in our tests on three chalcogenides of divalent europium, whose gaps start from 4f levels, HSE06 was 1 to 1.5 eV narrower than the measured gap.", "The remaining notes are on the crystal's structure and ground state.", "r²SCAN puts Eu's filled 4f levels too high, which narrows the gap of a compound of divalent Eu or closes it, and its volume can be 5% too small. It also binds trivalent Eu too weakly, by about 0.6 eV for each Eu atom beyond its usual error, in our test against measurement.", "Beside the open 4f shell of trivalent Ce, Eu or Yb, the gap in r²SCAN usually opens at the 4f levels, and was 4 to 8 times too narrow in our tests on five oxides.", "r²SCAN can choose the wrong magnetic order, or give one to a crystal that really has none."], "caution": "Some of these results are doubtful; see the notes after them.", "values": {"refractive_index_at_long_wavelengths": 1.96, "electronic_permittivity": 3.83, "refractive_index_at_589_nm": 1.99, "refractive_index_at_589_nm_by_polarisation": {"along a": 2.0, "along b": 1.99, "along c": 1.98}, "birefringence_at_long_wavelengths": 0.023, "birefringence_at_589_nm": 0.022, "abbe_number": 33, "onset_of_direct_absorption_at_1_per_μm_eV": 3.42, "onset_above_band_gap_eV": 0.27, "onset_of_direct_absorption_at_10_per_μm_eV": 4.43, "direct_absorption_at_589_nm_per_μm": 0, "efficiency_of_an_ideal_solar_cell_0.5_μm_thick_by_direct_absorption_percent": 1.6}, "structure": {"cell": {"a": 7.462, "b": 10.497, "c": 7.512}, "sites": [["Eu", "4a", 0, 0, 0], ["Y", "8g", 0.2331, 0.2669, 0.25], ["Ta", "4b", 0, 0.5, 0], ["O", "4c", 0, 0.1392, 0.25], ["O", "4c", 0, 0.4352, 0.25], ["O", "4c", 0, 0.8672, 0.25], ["O", "16h", 0.1941, 0.3744, 0.5322]], "relaxed_in": "r²SCAN", "starting_structure": "a guess, made by putting other elements into another crystal's structure, and relaxing or resizing it with learned potentials"}, "ground_state": {"method": "r²SCAN", "program": "dft", "energy_above_hull_meV_per_atom": 0, "magnetic_order": "ferromagnetic", "kind_of_order_is_decided_in_this_method": false}, "notes_on_the_results": {"notes": ["Every transition is moved up by 2.49 eV, which makes the least direct gap 3.15 eV, as in HSE06. That is also its band gap.", "The transition across r²SCAN's least direct gap, at Γ, is forbidden or nearly so: its Kane energy 2|p|²/m is under 0.01 eV. No transition at that point up to 3.0 eV higher has a mean Kane energy of 1 eV.", "The polarisations' onsets lie close together: their spread, from where one reaches 1 per μm to where all do, is 0.02 eV.", "Up to 10 eV, the mean ε₂, smoothed by 0.1 eV, has peaks of 0.55 at 3.6 eV, 0.89 at 4.5 eV, 0.56 at 5.9 eV and 4.9 at 8.4 eV.", "Sunlight (AM1.5G) offers 1.2 mA/cm² above the band gap of 3.15 eV, of which a film 500 nm thick on a mirror, with no reflection at its front, absorbs 0.6. With only the radiative loss of a perfect absorber with that gap, a film's efficiency would be 1.6%. That is as uncertain as the absorption near the edge.", "The shift exceeds the gap that it corrects, so the strength of the absorption near the edge is uncertain. Where that absorption is strong, the index is uncertain too, even at long wavelengths. In a magnet one shift for all transitions is crude, and those within an ion's own shell, which colour many such crystals, are missing. r²SCAN misplaces the f levels of Eu, so the transitions from or to them are unreliable.", "The remaining notes are on the crystal's structure and ground state.", "Its Eu has a moment of about 6 μB, which marks it as trivalent, or nearly so. The real trivalent ion has no moment in its ground state, since its orbital moment, which is left out here, cancels its spin. r²SCAN also puts its one empty majority-spin 4f level at or just above the Fermi level, which closes any real gap or makes it far too narrow.", "The magnetic order is undecided, since the lowest states are too close to rank with confidence.", "The gap depends on the order: in r²SCAN and on the same k-points, another state, with opposed spins and no net moment, has a gap that is 0.10 eV wider."]}, "run_times": {"this_property": ["HSE06 single point with band energies (22 atoms, 36 k-points, bands at 3 k-points, spin-polarised): 62 s on 16 vCPUs (Intel Xeon).", "r²SCAN single point with independent-particle optics (22 atoms, 192 k-points, 219 bands, k·p interpolation between the k-points, spin-polarised): 1.7 min on 16 vCPUs (Intel Xeon).", "r²SCAN single point with independent-particle optics (22 atoms, 192 k-points, 1 k-point for the optics, 83 empty bands, spin-polarised): 51 s on 16 vCPUs (AMD EPYC).", "Together these used 58 vCPU-minutes."]}}